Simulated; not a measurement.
{"formula": "MgZnSnF6", "space_group": "P312", "property": "lattice thermal conductivity", "of": {"temperature_K": 300}, "method": {"name": "harmonic phonons by finite displacements in r²SCAN", "program": "Our DFT code for the forces and phonopy 4.13 for the interpolation, with our own scripts for the force constants and sums", "known_error": "In our tests of r²SCAN, 11 of 136 crystals with a measured structure had an imaginary mode, and in 7 crystals whose lowest mode was at 20i to 73i cm⁻¹, VASP's lay within 9 cm⁻¹ of it."}, "notes": ["The values leave out spin–orbit coupling.", "The remaining notes are on the crystal's structure and ground state.", "The gap of a halide in r²SCAN is typically 25 to 35% too narrow, by our tests."], "caution": "Some of these results are doubtful; see the notes after them.", "values": {"conductivity_W_per_m_K": null}, "structure": {"cell": {"a": 5.294, "c": 5.104}, "sites": [["Mg", "1a", 0, 0, 0], ["Zn", "1c", "1/3", "2/3", 0], ["Sn", "1f", "2/3", "1/3", 0.5], ["F", "6l", 0.0284, 0.3273, 0.2137]], "relaxed_in": "r²SCAN", "starting_structure": "a calculated one from the Alexandria database"}, "ground_state": {"method": "r²SCAN", "program": "our DFT code", "energy_above_hull_meV_per_atom": 58, "magnetic_order": "none"}, "notes_on_the_results": {"notes": ["No conductivity was calculated, since the Boltzmann equation needs every phonon to be real.", "There are imaginary modes at 1 of the 4 wavevectors that were calculated. The lowest calculated mode is 19i cm⁻¹ at L. It has 47% of its kinetic energy on F, 24% on Sn and 20% on Zn, and moves the atoms mostly perpendicular to c. F moves furthest. So the crystal would probably distort at 0 K, unless zero-point motion prevents it. Heat can make such a structure stable, which harmonic phonons can't show."]}, "run_times": {"this_property": ["Our DFT code, r²SCAN single point, 47 runs: from 9 s (9 atoms, 96 k-points) to 22 s (18 atoms, 48 k-points) on 4 vCPUs (AMD EPYC), summing to 14 min.", "Our DFT code, r²SCAN DFPT permittivity and Born charges with their ground state (9 atoms, 81 k-points, further k-points of its own for the field's response): 25 s on 4 vCPUs (AMD EPYC).", "phonopy, phonon spectrum and thermal properties from given force constants (9 atoms): 3 s on 4 vCPUs (AMD EPYC).", "phonopy, phonon density of states from given force constants (9 atoms): 2 s on 4 vCPUs (AMD EPYC).", "Together these used 57 vCPU-minutes."]}}